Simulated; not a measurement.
{"property": "migration barrier of a dopant or an impurity", "host": "BeO", "host_structure": "wurtzite", "guest": "Br", "defect": "interstitial Br", "charge": -1, "unpaired_electrons": 0, "choice_of_charge": "A rough first look in r²SCAN tried the charges +1 and −1. This one was taken as the lowest of those over part of the gap. It needn't be the stable one at a given Fermi level.", "definition": "The highest point of the lowest path that was found on which the guest can travel without end in at least one direction, counted from the defect's lowest form (a form is a relaxed local minimum), at a fixed charge and spin. As for diffusion in equilibrium, the path needn't pass through that form, though a guest that starts there has to get out of it first. The guest may take a host atom's site while that atom stays beside it (within 3.3 Å for the lowest form, unless the path has a lower one, and about 4.6 Å on the way, or 0.3 Å more in the larger cell). It leaves out the energy to form the defect, and any trapping at others.", "method": "Plane-wave PAW DFT in our DFT code, on the host's r²SCAN lattice, with the supercell fixed and all atoms free. Forms were relaxed from many starts and joined by climbing-image elastic bands, in r²SCAN at 420 eV, in 144 sites with one mean-value k-point. The search then went on from its low forms and hops in 432 sites with the Γ point. In all it took 173 relaxations and 174 bands in r²SCAN. r²SCAN's barrier is from single points on the deciding structures, at 520 eV with one mean-value k-point. HSE06's adds to each of those the change from r²SCAN to HSE06 in the 144-site cell, where both relaxed the forms and the bands. HSE06 had no search of its own. The barrier has no spin polarisation. Single points at 420 eV, with the searches' k-points, then tested the lowest form and the highest saddle against r²SCAN's triplet and, if that lay under 2.5 eV above, against a start with opposite spins. Warnings about magnetism can come from those. A charged cell has a uniform background, and no correction, which would nearly cancel in a barrier. There is no zero-point, thermal, spin–orbit or added dispersion term.", "known_errors": "Against measured barriers of interstitials, r²SCAN missed 13 in covalent semiconductors, mostly silicon, by 0.11 eV on average (at worst 0.75 too low); 5 of H, Li and He in TiO₂, SnO₂ and In₂O₃ by 0.42 eV on average (at worst 1.15 too low); and 10 loosely measured ones, most in nitrides, by 0.43 eV on average (at worst 1.15 too low). HSE06 did about as well. None was of a halogen or in HfO₂, ZrO₂ or Al₂O₃, and a measured barrier can include trapping or be along a harder direction. The search can miss a lower form or path. A second one, with other random starts and twice the effort, moved 3 of 97 barriers by over 0.1 eV. VASP, on the same structures, came within 0.02 eV of 18 r²SCAN barriers of closed-shell defects in hosts with a gap, on average, and 0.11 at worst.", "migration_barrier_eV": {"r2SCAN": 2.75, "HSE06": 2.71}, "r2SCAN_barrier_is_for_travel": "in all three dimensions", "directions": {"about": "These are r²SCAN's as relaxed, and those by extent count from form A. Directions and planes are in the conventional cell, and stand for their equivalents, which together may span more dimensions than one path does. All but the lowest had a lighter search, and so are upper bounds.", "r2SCAN_barriers_by_extent_of_travel_eV": {"in all three dimensions": 2.75}, "if_it_never_rests_on_a_host_site": {"r2SCAN_barrier_eV": 0.49, "from_a_form_whose_r2SCAN_energy_is_eV": 2.65, "which_is": "Br between the sites. Nearest to the guest are 4 Be at 1.99 to 2.09 Å and 4 O at 2.29 to 2.42 Å."}}, "path": {"about": "Structures and energies here are r²SCAN's as relaxed, before the final single points, and energies count from form A. A letter stands for all of a form's copies by symmetry, and a hop may be taken either way. Up to five of the lowest forms are listed, with those on the path. Other atoms than those named may lie well off their sites.", "forms": {"A": {"r2SCAN_energy_eV": 0.0, "is": "Br on a site of O, with a displaced O atom 2.8 Å from it. Nearest to the guest are 4 Be at 2.08 to 2.12 Å."}, "B": {"r2SCAN_energy_eV": 0.03, "is": "Br on a site of O, with a displaced O atom 2.8 Å from it. Nearest to the guest are 4 Be at 2.08 to 2.11 Å."}, "C": {"r2SCAN_energy_eV": 0.64, "is": "Br on a site of O, with a displaced O atom 3.1 Å from it. Nearest to the guest are 4 Be at 2.05 to 2.14 Å."}, "D": {"r2SCAN_energy_eV": 0.66, "is": "Br on a site of O, with a displaced O atom 2.5 Å from it. Nearest to the guest are 4 Be at 2.04 to 2.10 Å and 1 O at 2.53 Å."}, "E": {"r2SCAN_energy_eV": 0.67, "is": "Br on a site of O, with a displaced O atom 2.6 Å from it. Nearest to the guest are 4 Be at 2.03 to 2.11 Å."}, "F": {"r2SCAN_energy_eV": 0.76, "is": "Br on a site of O, with a displaced O atom 2.4 Å from it. Nearest to the guest are 4 Be at 2.02 to 2.11 Å and 1 O at 2.40 Å."}, "G": {"r2SCAN_energy_eV": 0.82, "is": "Br on a site of O, with a displaced O atom 3.5 Å from it. Nearest to the guest are 4 Be at 2.02 to 2.21 Å and 1 O at 2.51 Å."}, "H": {"r2SCAN_energy_eV": 1.27, "is": "Br on a site of O, with a displaced O atom 3.3 Å from it. Nearest to the guest are 4 Be at 2.05 to 2.18 Å."}, "I": {"r2SCAN_energy_eV": 2.04, "is": "Br 0.6 Å from a site of Be, with a displaced Be atom 1.9 Å from it. Nearest to the guest are 1 Be at 1.87 Å, 1 O at 2.21 Å and 1 Be at 2.32 Å."}, "J": {"r2SCAN_energy_eV": 2.68, "is": "Br between the sites, with a displaced O atom 2.3 Å from it. Nearest to the guest are 2 Be at 1.94 to 1.96 Å, 2 Be at 2.31 to 2.33 Å and 2 O at 2.32 to 2.36 Å."}}, "hops": [{"hop": 1, "between": ["G", "A"], "largest_moves": "O by 1.1 Å and O by 1.1 Å", "r2SCAN_energies_along_it_eV": [0.82, 0.83, 0.36, 0.03, 0.0]}, {"hop": 2, "between": ["D", "G"], "largest_moves": "O by 2.1 Å and O by 1.3 Å", "r2SCAN_energies_along_it_eV": [0.66, 0.77, 0.91, 1.37, 1.51, 1.18, 0.82]}, {"hop": 3, "between": ["F", "D"], "largest_moves": "O by 0.5 Å, O by 0.4 Å, Be by 0.4 Å and O by 0.4 Å", "r2SCAN_energies_along_it_eV": [0.76, 0.78, 0.75, 0.7, 0.66]}, {"hop": 4, "between": ["F", "E"], "largest_moves": "Be by 0.8 Å", "r2SCAN_energies_along_it_eV": [0.76, 1.03, 0.93, 0.77, 0.67]}, {"hop": 5, "between": ["E", "J"], "largest_moves": "O by 1.6 Å and Br by 1.1 Å", "r2SCAN_energies_along_it_eV": [0.67, 0.96, 1.65, 2.58, 2.57, 2.7, 2.68]}, {"hop": 6, "between": ["A", "H"], "largest_moves": "O by 1.3 Å and O by 1.0 Å", "r2SCAN_energies_along_it_eV": [0.0, 0.03, 0.39, 0.81, 1.35, 1.27]}, {"hop": 7, "between": ["I", "H"], "largest_moves": "O by 2.1 Å, O by 1.6 Å and Br by 1.5 Å", "r2SCAN_energies_along_it_eV": [2.04, 2.47, 2.75, 2.64, 2.44, 2.36, 2.26, 1.72, 1.37, 1.27], "is_the_highest": true}, {"hop": 8, "between": ["I", "I"], "largest_moves": "Be by 1.0 Å and Br by 0.5 Å", "r2SCAN_energies_along_it_eV": [2.04, 2.2, 2.41, 2.2, 2.04]}], "a_sequence_of_hops_that_repeats": [1, 2, 3, 4, 5, 5, 4, 3, 2, 1, 6, 7, 8, 7, 6], "at_the_highest_saddle": "Nearest to the guest are 1 Be at 1.90 Å and 3 Be at 2.12 to 2.31 Å."}, "r2SCAN_as_relaxed_by_sites_in_the_supercell_eV": {"144": 2.79, "432": 2.75, "144, for the larger cell's form and saddle": 2.8}, "structures": {"about": "The cells are the host's r²SCAN ones. The atoms are those within 4.5 Å of the guest, in Å from it, as r²SCAN relaxed them. The saddle needn't lie beside the lowest form.", "space_group": "P6_3mc (186)", "conventional_cell_ang": [[2.69, 0.0, 0.0], [-1.345, 2.33, 0.0], [0.0, 0.0, 4.37]], "supercell_ang": [[0.0, 13.979, 0.0], [-12.106, 6.99, 0.0], [0.0, 0.0, 17.479]], "lowest_form": ["Br 0.00 0.00 0.00", "Be -0.08 1.94 0.75", "Be -1.72 -0.92 0.74", "Be 1.78 -1.00 0.44", "Be -0.17 0.08 -2.11", "O 1.28 2.47 0.09", "O -1.51 -2.35 0.09", "O -0.13 1.68 -2.24", "O -1.53 -0.74 -2.23", "O 1.23 -0.78 2.41", "O 2.42 -1.12 -0.93", "Be -0.06 0.02 2.83", "O 1.23 -2.54 0.25", "O -1.45 2.44 0.08", "O -2.84 0.03 0.07", "O 1.08 -0.66 -2.55", "O -0.09 1.66 2.32", "O -1.49 -0.76 2.31", "O 2.78 0.18 0.81", "Be 1.38 -2.19 -1.56", "Be 1.25 2.38 -1.60", "Be -1.44 -2.29 -1.60", "Be -0.12 -3.14 0.69", "Be 2.63 1.70 0.76", "Be 2.54 -0.08 -2.00", "Be -1.46 2.41 -1.61", "Be -2.82 0.04 -1.61", "Be -2.79 1.60 0.62", "Be 2.62 0.07 2.51", "O -0.09 -3.03 -2.11", "O 2.57 1.57 -2.14", "O -2.79 1.60 -2.12", "Be 1.25 -2.30 2.84", "O -0.14 -3.10 2.33", "O -2.78 1.60 2.27", "Be -1.46 -2.32 2.85", "O 2.58 1.79 2.41", "Be -1.46 2.40 2.83", "Be -2.81 0.05 2.83", "Be 1.25 2.45 2.89", "Be 2.63 -3.18 0.70", "Be 4.06 -0.75 0.76", "Be -0.12 1.66 -3.88", "Be -1.51 -0.74 -3.88", "Be 1.27 4.01 0.62", "Be -2.83 -3.12 0.61", "Be 1.20 -0.73 -4.05", "Be -1.47 3.99 0.61", "Be -4.19 -0.74 0.61", "Be 3.66 -2.05 -1.44", "O -0.19 0.10 -4.44", "O -0.12 0.06 4.47"], "highest_saddle": ["Br 0.00 0.00 0.00", "Be -0.10 1.44 -1.23", "Be 1.43 -1.57 -0.05", "Be -1.47 -1.65 -0.35", "Be -0.13 -0.72 2.19", "O -0.37 -1.79 -1.52", "O -0.12 0.94 2.22", "O 1.39 1.93 -0.96", "O 1.32 -1.53 1.61", "O -1.59 1.88 -0.93", "O -1.48 -1.52 1.57", "Be 2.57 0.93 -0.21", "Be -0.20 -0.80 -2.65", "O 2.63 -0.66 -0.74", "Be -2.77 0.89 -0.23", "O -2.79 -0.68 -0.79", "Be 1.25 1.70 2.12", "O -0.13 1.00 -2.85", "O 2.55 0.90 1.46", "Be -1.49 1.70 2.12", "O -2.77 0.89 1.44", "Be 2.59 -0.66 2.05", "O 1.32 -3.07 -0.60", "Be 1.42 1.82 -2.55", "Be -2.77 -0.68 2.01", "Be -1.65 1.81 -2.54", "Be 1.27 3.33 -0.21", "O 1.30 -1.35 -3.06", "Be 2.59 -0.64 -2.42", "Be -1.50 3.31 -0.20", "O -1.60 -3.25 -0.54", "O 1.23 3.23 1.45", "Be 1.05 -2.83 -2.25", "Be -0.14 -3.82 -0.11", "Be -2.85 -0.63 -2.47", "O -1.46 3.23 1.45", "O -1.64 -1.29 -3.22", "O -0.11 -0.78 3.80", "Be 1.26 -3.05 2.08", "Be -1.34 -2.88 -2.27", "Be -1.48 -3.03 2.04", "Be -0.12 0.92 3.94", "O 2.64 0.93 -2.98", "O -0.10 -3.80 1.54", "O -0.12 4.05 -0.76", "Be 3.96 -1.43 -0.19", "O -2.89 0.95 -2.99", "O 3.93 1.69 -0.73", "O 1.36 1.75 3.77", "Be -4.14 -1.44 -0.20", "O 3.94 -1.43 1.48", "O -1.59 1.76 3.77", "Be -0.11 4.00 2.00"]}, "warnings_in_any_run_including_those_set_aside": {"cutoff_below_recommended": "The cutoff of 420 eV is below the recommended 500 eV.", "neb_end_point": "The last end point is at least 1.140 eV higher than another geometry on the same side of the energy maximum, so the barrier from this end point is underestimated.", "barrier_in_doubt": "The path is highest at an end point, so it has no barrier, to the accuracy of force_tolerance.", "lost_moment": "An atom or the cell lost its initial magnetic moment."}, "run_times": ["a first look at one charge, with several r²SCAN relaxations side by side, in our DFT code (145 atoms): 189 s on 16 vCPUs (AMD EPYC).", "a stretch of the search, which is many r²SCAN relaxations and elastic bands, in our DFT code, 5 runs (145 to 433 atoms): 2,655 to 6,477 s each on 16 vCPUs (AMD EPYC).", "r²SCAN single point, in our DFT code, 2 runs (145 atoms): 17 to 19 s each on 16 vCPUs (AMD EPYC).", "r²SCAN single point, at the higher cutoff and on the finer mesh, in our DFT code, 6 runs (433 atoms): 66 to 91 s each on 16 vCPUs (AMD EPYC).", "relaxations in r²SCAN and then in HSE06, in our DFT code, 2 runs (145 atoms): 80 to 101 s each on 16 vCPUs (AMD EPYC).", "elastic bands in r²SCAN and then in HSE06, with their ends' relaxations, in our DFT code, 4 runs (145 atoms): 356 to 531 s each on 16 vCPUs (AMD EPYC).", "HSE06 single point, in our DFT code (145 atoms): 51 s on 16 vCPUs (AMD EPYC).", "r²SCAN single points that test a closed shell against spin-polarised states, in our DFT code, 3 runs (145 to 433 atoms): 53 to 191 s each on 16 vCPUs (AMD EPYC)."]}